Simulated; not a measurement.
{"formula": "Nb2Co3B2", "space_group": "C2/m", "property": "magnetic ground state among collinear orders", "method": {"name": "r²SCAN", "program": "dft", "known_error": "On metals of V to Ni other than oxides and halides in our tests, it told rightly whether a magnet has a net moment or is an antiferromagnet in 82 of 96, made strong magnets' net moments 14% too large on average, and gave moments to 13 of 22 that have no magnetic order. Its competing phases and elements may have used any of our builds. Put on one zero, their energies agreed within 0.13 meV per atom in nine of ten, but about one magnetic run in fifty ended in another state."}, "notes": ["The moments are spins alone, and a site's is that within a sphere whose radius is about 0.4 of its atom's shortest bond.", "A label such as Co1 counts that element's sites, in the structure's order.", "r²SCAN puts the magnetic metals Cr, Fe and Co too low in energy beside many of their compounds, so one that has been made can seem unstable, most of all where that element is among its competing phases.", "Plain r²SCAN's moments in the antiferromagnetic metals that we tested were about right where the measured ones are large, but 1 to 2 μB too high where those are about 2 μB or less. Plain r²SCAN also gives moments, small or large, to many metals that have no magnetic order."], "caution": "Some of these results are doubtful; see the notes after them.", "values": {"magnetic_order": "antiferromagnetic", "kind_of_order_is_decided_in_this_method": true, "net_moment_μB_per_formula_unit": 0.0, "site_moments_μB": {"Co1": [0.11, -0.11], "Co2": [1.3, -1.3]}, "list_of_orders": [{"order": "the ground state's order (spins opposed in none of the Co2–Co2 pairs at 2.47 Å and all at 2.68 Å)", "energy_meV_per_magnetic_atom": -13.8}, {"order": "parallel spins on Co2 with Co1 opposed", "energy_meV_per_magnetic_atom": 0}, {"order": "spins opposed in all of the Co2–Co2 pairs at 2.47 Å and all at 2.68 Å", "energy_meV_per_magnetic_atom": 16.2}, {"order": "spins opposed in all of the Co1–Co2 pairs at 2.45 Å, all of the Co2–Co2 pairs at 2.47 Å and all at 2.68 Å", "energy_meV_per_magnetic_atom": 36}]}, "structure": {"cell": {"a": 8.649, "b": 3.119, "c": 6.219, "beta": 114.63}, "sites": [["Nb", "4i", 0.3591, 0, 0.2127], ["Co", "2a", 0, 0, 0], ["Co", "4i", 0.1286, 0, 0.4346], ["B", "4i", 0.3518, 0, 0.7912]], "relaxed_in": "r²SCAN", "starting_structure": "a calculated one from the Open Quantum Materials Database"}, "ground_state": {"method": "r²SCAN", "program": "dft", "energy_above_hull_meV_per_atom": 68}, "notes_on_the_results": {"notes": ["By their coarse meshes of k-points, the list's energies can be several meV off.", "Spins are parallel out to 2.47 Å, and opposed in all of the Co2–Co2 pairs at 2.67 Å and in none at 3.12 Å.", "This is the lowest state found from 14 collinear starts. The list's distances and energies, per magnetic atom, are from rougher runs with fewer k-points, on the structure relaxed from parallel spins. With the two compared states relaxed and with the full k-points, this state lies 16.7 meV per magnetic atom below the state whose large Co spins are parallel. The list leaves out further states, from +26 up. The atoms that count as magnetic here are 2/3 of the Co."]}}